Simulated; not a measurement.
{"formula": "C17H18Br2N2O", "space_group": "C2/c", "property": "electric field gradients and quadrupole couplings", "method": {"name": "r²SCAN+rVV10", "program": "dft", "known_error": "In our tests on 74 crystals, 83 quadrupole couplings of various elements lay typically 10% from the measured ones, and within 25% four times in five, though small ones can be far off."}, "notes": ["The gradients are for atoms at rest. Vzz is the tensor's principal value of largest size. A coupling is the size of eQVzz/h, for the isotope's tabulated quadrupole moment Q (Stone, IAEA, INDC(NDS)-0833, 2021). A site's number counts its element's sites in the structure's order.", "Our tests had no ²H, and no ¹⁴N in a molecule. Where water or a CH₃, NH₃ or NH₄ group turns, a measured coupling is an average, and can be far smaller.", "The remaining notes are on the crystal's structure and ground state.", "In a crystal of molecules, the gap in r²SCAN+rVV10 was typically 35 to 45% narrower than by G₀W₀ in our tests."], "caution": "Some of these results are doubtful; see the notes after them.", "values": {"sites": {"C1": {"Vzz_1e21_V_per_m2": 4.25, "asymmetry": 0.17}, "C2": {"Vzz_1e21_V_per_m2": 1.79, "asymmetry": 0.44}, "C3": {"Vzz_1e21_V_per_m2": 3.04, "asymmetry": 0.17}, "C4": {"Vzz_1e21_V_per_m2": 3.36, "asymmetry": 0.06}, "C5": {"Vzz_1e21_V_per_m2": 3.08, "asymmetry": 0.88}, "C6": {"Vzz_1e21_V_per_m2": 2.03, "asymmetry": 0.4}, "C7": {"Vzz_1e21_V_per_m2": -2.19, "asymmetry": 0.92}, "C8": {"Vzz_1e21_V_per_m2": 2.76, "asymmetry": 0.12}, "C9": {"Vzz_1e21_V_per_m2": 3.08, "asymmetry": 0.1}, "H1": {"Vzz_1e21_V_per_m2": 2.81, "asymmetry": 0.05, "isotope": "2H", "quadrupole_coupling_size_MHz": 0.194, "highest_NQR_line_MHz": 0.148}, "H2": {"Vzz_1e21_V_per_m2": 2.81, "asymmetry": 0.05, "isotope": "2H", "quadrupole_coupling_size_MHz": 0.194, "highest_NQR_line_MHz": 0.148}, "H3": {"Vzz_1e21_V_per_m2": 2.79, "asymmetry": 0.06, "isotope": "2H", "quadrupole_coupling_size_MHz": 0.193, "highest_NQR_line_MHz": 0.147}, "H4": {"Vzz_1e21_V_per_m2": 2.92, "asymmetry": 0.09, "isotope": "2H", "quadrupole_coupling_size_MHz": 0.202, "highest_NQR_line_MHz": 0.156}, "H5": {"Vzz_1e21_V_per_m2": 2.59, "asymmetry": 0.07, "isotope": "2H", "quadrupole_coupling_size_MHz": 0.179, "highest_NQR_line_MHz": 0.137}, "H6": {"Vzz_1e21_V_per_m2": 2.75, "asymmetry": 0.07, "isotope": "2H", "quadrupole_coupling_size_MHz": 0.19, "highest_NQR_line_MHz": 0.146}, "H7": {"Vzz_1e21_V_per_m2": 2.64, "asymmetry": 0.06, "isotope": "2H", "quadrupole_coupling_size_MHz": 0.183, "highest_NQR_line_MHz": 0.139}, "H8": {"Vzz_1e21_V_per_m2": 2.73, "asymmetry": 0.06, "isotope": "2H", "quadrupole_coupling_size_MHz": 0.189, "highest_NQR_line_MHz": 0.144}, "H9": {"Vzz_1e21_V_per_m2": 2.82, "asymmetry": 0.08, "isotope": "2H", "quadrupole_coupling_size_MHz": 0.195, "highest_NQR_line_MHz": 0.15}, "O": {"Vzz_1e21_V_per_m2": -17.3, "asymmetry": 0.08, "isotope": "17O", "quadrupole_coupling_size_MHz": 10.7, "highest_NQR_line_MHz": 3.21}, "N": {"Vzz_1e21_V_per_m2": -11.0, "asymmetry": 0.05, "isotope": "14N", "quadrupole_coupling_size_MHz": 5.44, "highest_NQR_line_MHz": 4.15}, "Br": {"Vzz_1e21_V_per_m2": 75.7, "asymmetry": 0.1, "Vzz_axis": "towards a neighbouring C", "isotope": "79Br", "quadrupole_coupling_size_MHz": 565, "highest_NQR_line_MHz": 283}}}, "structure": {"cell": {"a": 18.225, "b": 8.044, "c": 13.8, "beta": 129.15}, "sites": [["C", "4e", 0, 0.2302, 0.25], ["C", "8f", 0.0472, 0.3195, 0.2092], ["C", "8f", 0.0584, 0.231, 0.1318], ["C", "8f", 0.0813, 0.4825, 0.241], ["C", "8f", 0.0978, 0.3032, 0.0839], ["C", "8f", 0.1249, 0.4478, 0.6973], ["C", "8f", 0.1345, 0.467, 0.1165], ["C", "8f", 0.1828, 0.2777, 0.5758], ["C", "8f", 0.2507, 0.0381, 0.9219], ["H", "8f", 0.0309, 0.1054, 0.1053], ["H", "8f", 0.0771, 0.4459, 0.8038], ["H", "8f", 0.121, 0.2194, 0.5566], ["H", "8f", 0.1528, 0.3229, 0.7262], ["H", "8f", 0.1816, -0.01, 0.8408], ["H", "8f", 0.1871, 0.2372, 0.504], ["H", "8f", 0.2467, 0.2348, 0.6667], ["H", "8f", 0.2584, -0.0136, 0.5057], ["H", "8f", 0.2483, 0.3283, 0.088], ["O", "4e", 0, 0.0764, 0.25], ["N", "8f", 0.1732, 0.4572, 0.5684], ["Br", "8f", 0.0856, 0.1779, 0.9571]], "relaxed_in": "r²SCAN+rVV10", "starting_structure": "a measured one from the Crystallography Open Database"}, "ground_state": {"method": "r²SCAN+rVV10", "program": "dft", "energy_above_hull_meV_per_atom": 261, "magnetic_order": "none"}, "notes_on_the_results": {"notes": ["Among the atoms of Br, Vzz lies along 2 different directions.", "By Löwdin's projections, Br's p orbital along the axis of Vzz holds 1.19 electrons, and the two across it 1.94 each on average. These counts move charge from anions to cations, so they compare only between sites with like neighbours, and to about 0.03 electron. In our tests such counts followed large changes of a gradient, but not always those of about 10%.", "Where the asymmetry is near 1, Vzz's sign and axis say little.", "The remaining notes are on the crystal's structure and ground state.", "Its volume ends 8% smaller than in the measured structure from which it began. The calculation leaves out thermal and zero-point expansion."]}, "run_times": {"this_property": ["r²SCAN+rVV10 single point with electric field gradients (80 atoms, 48 k-points): 35 s on 16 vCPUs (Intel Xeon).", "r²SCAN+rVV10 single point (80 atoms, 48 k-points): 65 s on 16 vCPUs (Intel Xeon).", "Together these used 27 vCPU-minutes."]}}